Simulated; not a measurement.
{"formula": "C2H2N8O3Pb", "space_group": "C2/c", "property": "Seebeck coefficient against doping and temperature", "of": {"carriers": "electrons"}, "method": {"name": "Boltzmann equation at a constant relaxation time, on HSE06's bands with spin–orbit coupling, as our own script fitted them to its levels and r²SCAN's", "program": "The DFT code and BoltzTraP2 26.3.1", "known_error": "In our only tests with gaps over 1 eV in r²SCAN, on three oxides and TiCoSb, whose gaps reach 2.2 eV, it fell short of all 14 measured coefficients, typically by a third."}, "notes": ["BoltzTraP2 interpolated the bands from 148 k-points that symmetry leaves distinct, and misses further points near the edges by about 4 meV.", "Each mass is that of one parabolic band with as many electrons and the same conductivity or Seebeck coefficient.", "The values without an axis are for grains of all orientations side by side. In so low a symmetry the axes are the conductivity's principal ones, which are found anew at each doping and temperature.", "While one sign of carrier conducts, the coefficient depends on how the relaxation time changes with energy, and not on its length. The second set of values has scattering in proportion to the density of states, which in doped crystals missed measurements by more, nearly always falling short, and sometimes had the wrong sign.", "The highest power factor is sought among the dopings of 10¹⁷ to 10²¹ per cm³ that give the coefficient the carriers' own sign, and leave the Fermi level within 0.5 eV of the gap.", "Doping only moves the Fermi level in the static crystal's bands, which is crude at 10²¹ per cm³. Phonon drag and polarons are left out, and whether the crystal can be so doped or so heated isn't calculated.", "The remaining notes are on the crystal's structure and ground state.", "The gap in r²SCAN+rVV10 is typically 20 to 30% too narrow, by our tests."], "structure": {"cell": {"a": 14.314, "b": 6.464, "c": 8.454, "beta": 121.34}, "sites": [["Pb", "4e", 0, 0.1003, 0.25], ["C", "8f", 0.2421, 0.2382, 0.91], ["O", "4e", 0, 0.481, 0.25], ["O", "8f", 0.0744, 0.2109, 0.0239], ["N", "8f", 0.1483, 0.1992, 0.753], ["N", "8f", 0.1708, 0.2026, 0.6185], ["N", "8f", 0.1789, 0.2428, 0.1317], ["N", "8f", 0.2252, 0.2623, 0.3148], ["H", "8f", 0.0179, 0.4258, 0.853]], "relaxed_in": "r²SCAN+rVV10", "starting_structure": "a measured one from the Crystallography Open Database"}, "values": {"net_doping_per_cm3": [1e+18, 1e+19, 1e+20, 1e+21], "seebeck_coefficient_microvolt_per_K": {"300 K": [-643, -446, -251, -81], "600 K": [-714, -516, -318, -125], "900 K": [-749, -551, -353, -156]}, "seebeck_coefficient_with_scattering_by_density_of_states_microvolt_per_K": {"300 K": [-582, -384, -193, -39], "600 K": [-669, -471, -274, -92], "900 K": [-718, -520, -323, -134]}, "seebeck_coefficient_by_axis_microvolt_per_K": {"best conducting": {"300 K": [-654, -456, -263, -91], "600 K": [-721, -522, -324, -126], "900 K": [-747, -549, -350, -148]}, "second": {"300 K": [-631, -433, -238, -73], "600 K": [-714, -516, -319, -136], "900 K": [-763, -565, -367, -177]}, "third": {"300 K": [-633, -435, -240, -58], "600 K": [-695, -497, -298, -101], "900 K": [-735, -537, -338, -144]}}, "conductivity_over_relaxation_time_1e18_per_ohm_m_s": {"300 K": [0.011, 0.11, 1.1, 8.4], "600 K": [0.0079, 0.078, 0.77, 6.2], "900 K": [0.0058, 0.058, 0.57, 4.8]}, "conductivity_over_relaxation_time_by_axis_1e18_per_ohm_m_s": {"best conducting": {"300 K": [0.018, 0.18, 1.7, 15], "600 K": [0.013, 0.13, 1.3, 11], "900 K": [0.0097, 0.097, 0.96, 8.1]}, "second": {"300 K": [0.0096, 0.096, 0.92, 6.0], "600 K": [0.0062, 0.062, 0.6, 4.7], "900 K": [0.0047, 0.047, 0.46, 4.0]}, "third": {"300 K": [0.0072, 0.071, 0.69, 4.5], "600 K": [0.0043, 0.043, 0.42, 3.0], "900 K": [0.0029, 0.029, 0.28, 2.2]}}, "fermi_level_above_the_conduction_band_bottom_eV": {"300 K": [-0.13, -0.07, -0.01, 0.08], "600 K": [-0.33, -0.21, -0.09, 0.06], "900 K": [-0.54, -0.36, -0.18, 0.02]}, "conductivity_mass_in_electron_masses": {"300 K": [2.5, 2.5, 2.5, 3.4], "600 K": [3.6, 3.6, 3.7, 4.6], "900 K": [4.9, 4.9, 5.0, 5.9]}, "seebeck_mass_in_electron_masses": {"300 K": [3.2, 3.2, 3.2, 2.8], "600 K": [2.8, 2.8, 2.7, 2.4], "900 K": [2.4, 2.4, 2.4, 2.1]}, "highest_power_factor_over_relaxation_time_1e10_W_per_m_K2_s": {"300 K": 8.5, "600 K": 12, "900 K": 12}, "doping_at_that_power_factor_per_cm3": {"300 K": 3e+20, "600 K": 5e+20, "900 K": 6e+20}, "seebeck_coefficient_at_that_power_factor_microvolt_per_K": {"300 K": -167, "600 K": -188, "900 K": -195}, "gap_of_these_bands_eV": 4.15}, "ground_state": {"method": "r²SCAN+rVV10", "program": "dft", "energy_above_hull_meV_per_atom": 492, "magnetic_order": "none"}, "notes_on_the_results": {"notes": ["The bands are r²SCAN's, corrected by a fit to HSE06's own levels at 37 k-points. Near the edges the fit misses a point that is left out of it by about 5 meV, on average.", "The bands have a gap of 4.15 eV, against a gap of 3.28 eV in r²SCAN with spin–orbit coupling.", "Within 0.3 eV of their bottom, the conduction bands have minima at a point near k = (0, 0.36, 0) (2 valleys) and at the zone-boundary point k = (1, 0, 0) (one valley, 0.25 eV higher). Here k is in the reciprocal axes of the conventional cell. Valleys with a barrier of under 15 meV between them count as one."]}, "run_times": {"this_property": ["r²SCAN single point (32 atoms, 36 k-points): 11 s on 4 vCPUs (AMD EPYC).", "r²SCAN single point (32 atoms, 120 k-points): 10 s on 16 vCPUs (AMD EPYC).", "r²SCAN single point with band energies, 2 runs (32 atoms, 36 k-points): 10 s (bands at 32 k-points) and 11 s (bands at 66 k-points) on 16 vCPUs (AMD EPYC).", "r²SCAN+SOC single point with band energies, 5 runs (32 atoms, 36 k-points): from 16 s (bands at 7 k-points) to 51 s (bands at 64 k-points) on 16 vCPUs (AMD EPYC), summing to 2.7 min.", "Gaussian-process model of a hybrid's correction to the bands, 3 runs: 2 s each on 4 vCPUs (AMD EPYC), summing to 6 s.", "HSE06+SOC single point with band energies, 3 runs (32 atoms, 16 k-points, light settings): from 76 s (bands at 9 k-points) to 87 s (bands at 12 k-points) on 32 vCPUs, summing to 4.0 min.", "BoltzTraP2, band interpolation and Boltzmann transport (32 atoms, 11 bands, 148 irreducible k-points): 4 s on 4 vCPUs (AMD EPYC).", "BoltzTraP2, band interpolation and search for valleys (32 atoms, 11 bands, 148 irreducible k-points): 2 s on 4 vCPUs (AMD EPYC).", "Together these used 3.0 vCPU-hours."]}}